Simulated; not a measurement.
{"formula": "RbNa2SbS4", "space_group": "I-42m", "property": "Mössbauer parameters", "of": {"nucleus": "121Sb"}, "method": {"name": "r²SCAN+rVV10", "program": "dft", "known_error": "In our tests its isomer shifts missed 16 measured ones by 0.5 mm/s on average, and its quadrupole couplings missed 83 measured ones of various elements, three of them Sb's, by 10% in the median."}, "notes": ["The parameters are for atoms at rest. Velocities are for the γ ray of 37.13 keV. The coupling is eQVzz, for the ground level's tabulated quadrupole moment Q of −543 mb (Stone, IAEA, INDC(NDS)-0833, 2021).", "The isomer shift is against InSb, from the density at the nucleus by a straight line that is fitted to the measured shifts of 16 sites. In our tests that line put InSb itself at +0.47 mm/s, and not at zero. How well it ranks similar crystals hasn't been tested.", "Spin–orbit coupling is left out, which can move the gradients at and beside Sb. In our tests it moved some heavy elements' by next to nothing, and Bi's in Bi₂Se₃ by over half.", "The remaining notes are on the crystal's structure and ground state.", "The gap in r²SCAN+rVV10 is typically 20 to 30% too narrow, by our tests."], "values": {"sites": {"Sb": {"isomer_shift_mm_per_s": 2.87, "quadrupole_coupling_mm_per_s": -0.4, "Vzz_1e21_V_per_m2": 0.9, "asymmetry": 0, "Vzz_axis": "along c"}}}, "structure": {"cell": {"a": 7.254, "c": 8.441}, "sites": [["Rb", "2a", 0, 0, 0], ["Na", "4d", 0, 0.5, 0.25], ["Sb", "2b", 0, 0, 0.5], ["S", "8i", 0.1896, 0.1896, 0.3456]], "relaxed_in": "r²SCAN+rVV10", "starting_structure": "a calculated one, made by putting other elements into a structure from the Materials Project or the Crystallography Open Database and relaxing it with the learned potential PET-OMat"}, "ground_state": {"method": "r²SCAN+rVV10", "program": "dft", "energy_above_hull_meV_per_atom": 0, "magnetic_order": "none"}, "notes_on_the_results": {"notes": ["By Löwdin's projections, Sb's valence shell holds 1.32 s and 2.47 p electrons, of which the p orbital along the axis of Vzz holds 0.83 electrons, and the two across it 0.82 each on average. These counts move charge from anions to cations, so they compare only between sites with like neighbours, and to about 0.03 electron. In our tests an imbalance of under 0.2 electron followed the gradient poorly. In a few test crystals an s electron was worth about −19 mm/s of shift, and a p electron +1."]}, "run_times": {"this_property": ["r²SCAN+rVV10 single point with electric field gradients (8 atoms, 192 k-points): 18 s on 4 vCPUs (Intel Xeon).", "r²SCAN+rVV10 single point (8 atoms, 192 k-points): 39 s on 4 vCPUs (Intel Xeon).", "Together these used 3.8 vCPU-minutes."]}}